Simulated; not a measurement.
{"formula": "SrAl2Sn2", "space_group": "P-3m1", "property": "Mössbauer parameters", "of": {"nucleus": "119Sn"}, "method": {"name": "r²SCAN", "program": "dft", "known_error": "In our tests its isomer shifts missed 27 measured ones by 0.12 mm/s on average, and its splittings were typically a quarter off, and too large for tin(II)."}, "notes": ["The parameters are for atoms at rest. Velocities are for the γ ray of 23.87 keV. The splitting has the sign of eQVzz, for the excited level's tabulated quadrupole moment Q of −132 mb (Stone, IAEA, INDC(NDS)-0833, 2021).", "The isomer shift is against CaSnO₃ or SnO₂, from the density at the nucleus by a straight line that is fitted to the measured shifts of 27 sites. How well it ranks similar crystals hasn't been tested.", "Spin–orbit coupling is left out, which can move the gradients at and beside Sn. In our tests it moved some heavy elements' by next to nothing, and Bi's in Bi₂Se₃ by over half."], "values": {"sites": {"Sn": {"isomer_shift_mm_per_s": 1.85, "quadrupole_splitting_mm_per_s": 0.2, "Vzz_1e21_V_per_m2": -2.38, "asymmetry": 0, "Vzz_axis": "along c (towards a neighbouring Al)"}}}, "structure": {"cell": {"a": 4.532, "c": 7.893}, "sites": [["Sr", "1a", 0, 0, 0], ["Al", "2d", "1/3", "2/3", 0.3749], ["Sn", "2d", "1/3", "2/3", 0.7321]], "relaxed_in": "r²SCAN", "starting_structure": "a calculated one from the Alexandria database"}, "ground_state": {"method": "r²SCAN", "program": "dft", "energy_above_hull_meV_per_atom": 45, "magnetic_order": "none"}, "notes_on_the_results": {"notes": ["By Löwdin's projections, Sn's valence shell holds 1.25 s and 3.10 p electrons, of which the p orbital along the axis of Vzz holds 1.09 electrons, and the two across it 1.01 each on average. These counts move charge from anions to cations, so they compare only between sites with like neighbours, and to about 0.03 electron. In our tests an imbalance of under 0.2 electron followed the gradient poorly. In a few test crystals an s electron was worth about +3.6 mm/s of shift, and a p electron −0.4."]}, "run_times": {"this_property": ["r²SCAN single point with electric field gradients (5 atoms, 3,564 k-points): 5 s on 16 vCPUs (AMD EPYC).", "r²SCAN single point with electric field gradients (5 atoms, 1,536 k-points): 11 s on 4 vCPUs (AMD EPYC).", "r²SCAN single point (5 atoms, 847 k-points): 10 s on 4 vCPUs (AMD EPYC).", "Together these used 2.7 vCPU-minutes."]}}